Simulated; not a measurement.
{"formula": "Sr2InBiAs", "space_group": "P2_1/m", "property": "Bader charges", "method": {"name": "r²SCAN+rVV10, with Bader's analysis of the density", "program": "our DFT code", "known_error": "In our tests on over 100 crystals, our DFT code's and VASP's mean charges of an element differed by 0.01 e in the median, and by about 0.3 e at most, in perchlorates, where our DFT code's match a calculation with all the electrons."}, "notes": ["A Bader charge is not an oxidation state: in a salt it's usually smaller, and in an alloy it also counts how the atoms share the space.", "Our own script averages the atoms' charges, and gives any maximum of the density on a bond between two like atoms of a non-metal or metalloid to those atoms.", "Electrons between the atoms, as in an electride, count as an atom's unless the density has a maximum there.", "The values leave out spin–orbit coupling."], "structure": {"cell": {"a": 8.59, "b": 4.633, "c": 8.814, "beta": 116.69}, "sites": [["Sr", "2e", 0.0462, 0.25, 0.34], ["Sr", "2e", 0.5788, 0.25, 0.7117], ["In", "2e", 0.608, 0.25, 0.0944], ["Bi", "2e", 0.1433, 0.25, 0.9849], ["As", "2e", 0.7138, 0.25, 0.4318]], "relaxed_in": "r²SCAN+rVV10", "starting_structure": "a calculated one from the Alexandria database"}, "values": {"mean_charges_e": {"Sr": 1.38, "In": -0.04, "Bi": -0.97, "As": -1.75}, "mean_basin_volumes_Å3": {"Sr": 21.1, "In": 27.5, "Bi": 44.4, "As": 42.7}}, "ground_state": {"method": "r²SCAN+rVV10", "program": "our DFT code", "energy_above_hull_meV_per_atom": 46, "magnetic_order": "none"}, "run_times": {"this_property": ["Our DFT code, r²SCAN+rVV10 single point with Bader charges (10 atoms, 288 k-points): 20 s on 16 vCPUs (AMD EPYC)."]}}